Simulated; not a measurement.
{"formula": "FeBr2", "space_group": "C2/m", "property": "band gap and magnetic moments under pressure", "method": {"name": "r²SCAN+U+rVV10 (U = 2.5 eV on Fe), from cells of slightly less and more volume with the shape and atoms relaxed, at 0 K", "program": "dft", "known_error": "In our tests of r²SCAN on nine mostly stiff crystals without moments, the gap's dE/d ln V was on average 1.0 eV from the measured one and its dE/dP 7 meV per GPa, though a soft crystal's error per GPa can be many times that, and those tests say nothing of a magnet's slopes."}, "notes": ["Its molecules, chains or layers are only weakly bound to one another, so the modulus, and any slope per GPa, is rough.", "The remaining notes are on the crystal's structure and ground state.", "In our tests on five chlorides and bromides, the gap in r²SCAN with a U was up to 1.5 eV too narrow.", "r²SCAN+U+rVV10 can choose the wrong magnetic order, or give one to a crystal that really has none.", "With a U, an order of the d orbitals can distort a crystal far more than it really does."], "caution": "Some of these results are doubtful; see the notes after them.", "values": {"gap_slope_with_pressure_meV_per_GPa": -55.3, "gap_slope_with_log_volume_eV": 1.17, "least_direct_gap_slope_with_log_volume_eV": 1.03, "log_moment_slope_with_log_volume": 0.02, "hydrostatic_bulk_modulus_GPa": 21.1}, "measured": ["Measured on FeBr2 (P-3m1): bulk modulus 21.7 GPa."], "structure": {"cell": {"a": 6.598, "b": 3.729, "c": 6.219, "beta": 90.11}, "sites": [["Fe", "2a", 0, 0, 0], ["Br", "4i", 0.3339, 0, 0.7597]], "relaxed_in": "r²SCAN+U+rVV10 (U = 2.5 eV on Fe)", "starting_structure": "a measured one from the Crystallography Open Database"}, "ground_state": {"method": "r²SCAN+U+rVV10", "program": "dft", "energy_above_hull_meV_per_atom": 0, "band_gap_eV": 2.56, "magnetic_order": "antiferromagnetic"}, "notes_on_the_results": {"notes": ["With 2% less and more volume (steps of 0.02 in ln V), and the shape and atoms relaxed, in the same magnetic order, the pressure changes by +0.46 and −0.38 GPa, which is a bulk modulus of 21.1 GPa. Each 1% of volume changes a by 0.16%, b by 0.15% and c by 0.68%, and the angles too.", "The r²SCAN+U+rVV10 gap changes by −24 meV when squeezed and by +22 meV when stretched, so dE/d ln V is 1.17 eV and dE/dP is −55.3 meV per GPa.", "The least direct gap changes by −21 meV when squeezed and by +20 meV when stretched, so its dE/d ln V is 1.03 eV and its dE/dP is −48.8 meV per GPa.", "The integral of the spin density's size, which is 1.33 μB per atom, changes by −0.05% when squeezed and by +0.04% when stretched, so d ln m/d ln V is 0.02.", "In this method a strain lowers the structure's energy, so it is mechanically unstable, and these results are for it with its symmetry kept.", "The remaining notes are on the crystal's structure and ground state.", "The crystal's relaxation began in space group P-3m1 with 3 atoms in the primitive cell, and didn't keep that symmetry."]}, "run_times": {"this_property": ["r²SCAN+U+rVV10 relaxation in a fixed cell, 7 runs (6 atoms, 240 k-points, spin-polarised): from 7 s (1 step) to 19 s (4 steps) on 16 vCPUs (AMD EPYC), summing to 82 s.", "r²SCAN+U+rVV10 single point with band energies, 3 runs (6 atoms, 240 k-points, bands at 43 k-points, spin-polarised): 8 to 9 s each on 16 vCPUs (AMD EPYC), summing to 26 s.", "Together these used 29 vCPU-minutes."]}}